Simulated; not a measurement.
{"formula": "VSi2", "space_group": "P6_422", "property": "relaxed structure and ground state", "method": {"name": "MS2", "program": "VASP 6.6.1", "in_general": "The crystal is relaxed with density functional theory in VASP, a plane-wave PAW code, using MS2, a meta-GGA functional, with spin. DFT starts from a learned potential's guess (PET-MAD or PET-OMat) where that lies near the starting structure, and from the starting structure too where the guess goes far. A few collinear magnetic orders are tried wherever a moment survives, and the relaxation keeps the starting symmetry unless such an order lowers it. All this is at 0 K, for perfectly ordered crystals, without zero-point energy, spin–orbit coupling, a Hubbard U or long-range dispersion forces. VASP gives the energies, forces and stresses, and our own optimiser moves the atoms and the cell, with the stress corrected for the finite cutoff. In our tests, runs on one structure settled in states up to 0.17 eV per atom apart, and volumes were up to 8% too small."}, "structure": {"cell": {"a": 4.535, "c": 6.312}, "sites": [["V", "3c", 0.5, 0, 0], ["Si", "6i", 0.1624, 0.3248, 0]], "relaxed_in": "MS2", "starting_structure": "a measured one from the Crystallography Open Database", "before_relaxation": {"space_group": "P6_422", "cell": {"a": 4.573, "c": 6.374}, "sites": [["V", "3c", 0.5, 0, 0], ["Si", "6i", 0.1626, 0.3252, 0]]}}, "values": {"volume_Å3_per_atom": 12.49, "density_g_per_cm3": 4.75, "formation_energy_eV_per_atom": -0.365, "band_gap_eV": 0.0, "magnetic_order": "none"}, "measured": ["Measured at an unlisted temperature: a = 4.573 Å and c = 6.374 Å (Materials Research Society Symposia Proceedings 646 N4.3.1, 2001; COD 1532198). The relaxed volume is 2.6% smaller. In the measured cell, the relaxed fractional coordinates put every atom within 0.01 Å of its measured place."], "notes_on_the_results": {"notes": ["Relaxed VSi₂: space group P6_422, 9 atoms in the primitive cell, 12.49 Å³ per atom, 4.75 g/cm³", "Neighbours: V has 10 Si (4 at 2.49, 4 at 2.60 and 2 at 2.65 Å) and 4 V at 3.09 Å. Si has 5 Si (2 at 2.46, 1 at 2.55 and 2 at 2.65 Å) and 5 V (2 at 2.49, 2 at 2.60 and 1 at 2.65 Å).", "Formation energy: −0.365 eV per atom, from bcc V (space group Im-3m) and Si (space group Fd-3m).", "Magnetism: no moments. No lower state came from starting with parallel or opposed spins. The first, coarse run had moments, which died in the relaxation.", "Band gap (MS2): none, so it is a metal. The density of states at the Fermi level, averaged over about 0.1 eV, is 0.60 per eV per atom."]}, "run_times": {"this_calculation": ["VASP, MS2 single point, 11 runs: from 66 s (9 atoms, 245 k-points, light settings) to 14 min (9 atoms, 245 k-points, spin-polarised, light settings) on 4 vCPUs, summing to 56 min.", "VASP, MS2 single point, 3 runs (18 atoms, spin-polarised, light settings): from 7.1 min (120 k-points) to 11 min (144 k-points) on 16 vCPUs (AMD EPYC), summing to 28 min.", "The learned potential PET-OMat, finite-difference Hessian to precondition DFT's relaxation, 3 runs (9 atoms): 10 s each on 4 vCPUs (AMD EPYC), summing to 30 s.", "VASP, MS2 relaxation, 3 runs (9 atoms): from 3.2 min (567 k-points, 3 steps) to 11 min (245 k-points, spin-polarised, 4 steps) on 16 vCPUs, summing to 21 min.", "VASP, MS2 single point with band energies (9 atoms, 567 k-points, bands at 109 k-points): 5.3 min on 16 vCPUs (AMD EPYC).", "Together these used 18 vCPU-hours."]}}